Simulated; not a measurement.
{"formula": "Ba2MgReN4", "space_group": "P2_1/m", "property": "electric field gradients and quadrupole couplings", "method": {"name": "r²SCAN", "program": "dft", "known_error": "In our tests on 74 crystals, 83 quadrupole couplings of various elements lay typically 10% from the measured ones, and within 25% four times in five, though small ones can be far off."}, "notes": ["The gradients are for atoms at rest. Vzz is the tensor's principal value of largest size. A coupling is the size of eQVzz/h, for the isotope's tabulated quadrupole moment Q (Stone, IAEA, INDC(NDS)-0833, 2021). A site's number counts its element's sites in the structure's order. The gradients are calculated with harder PAW data than usual, which can change the gradients at elements other than Re by about a tenth.", "Spin–orbit coupling is left out, which can move the gradients at and beside Re. In our tests it moved some heavy elements' by next to nothing, and Bi's in Bi₂Se₃ by over half."], "caution": "Some of these results are doubtful; see the notes after them.", "structure": {"cell": {"a": 6.601, "b": 6.109, "c": 7.017, "beta": 105.44}, "sites": [["Ba", "2e", 0.2085, 0.25, 0.4268], ["Ba", "2e", 0.221, 0.25, 0.9304], ["Mg", "2e", 0.6785, 0.25, 0.2957], ["Re", "2e", 0.694, 0.25, 0.7961], ["N", "2e", 0.8484, 0.25, 0.0625], ["N", "2e", 0.8533, 0.25, 0.6103], ["N", "4f", 0.4702, 0.5061, 0.2467]], "relaxed_in": "r²SCAN", "starting_structure": "a guess, made by putting other elements into another crystal's structure, and relaxing or resizing it with learned potentials"}, "values": {"sites": {"Ba1": {"Vzz_1e21_V_per_m2": 9.63, "asymmetry": 0.36, "isotope": "137Ba", "quadrupole_coupling_size_MHz": 55.0, "highest_NQR_line_MHz": 28.1}, "Ba2": {"Vzz_1e21_V_per_m2": -11.8, "asymmetry": 0.82, "isotope": "137Ba", "quadrupole_coupling_size_MHz": 67.3, "highest_NQR_line_MHz": 37.2}, "Mg": {"Vzz_1e21_V_per_m2": 0.26, "asymmetry": 0.1, "isotope": "25Mg", "quadrupole_coupling_size_MHz": 1.23, "highest_NQR_line_MHz": 0.368}, "Re": {"Vzz_1e21_V_per_m2": -3.94, "asymmetry": 0.68, "Vzz_axis": "at 55° to its shortest bond (to N)", "isotope": "187Re", "quadrupole_coupling_size_MHz": 185, "highest_NQR_line_MHz": 51.5}, "N1": {"Vzz_1e21_V_per_m2": -0.98, "asymmetry": 0.26, "isotope": "14N", "quadrupole_coupling_size_MHz": 0.483, "highest_NQR_line_MHz": 0.394}, "N2": {"Vzz_1e21_V_per_m2": -1.03, "asymmetry": 0.36, "isotope": "14N", "quadrupole_coupling_size_MHz": 0.51, "highest_NQR_line_MHz": 0.428}, "N3": {"Vzz_1e21_V_per_m2": -0.83, "asymmetry": 0.36, "isotope": "14N", "quadrupole_coupling_size_MHz": 0.412, "highest_NQR_line_MHz": 0.346}}}, "ground_state": {"method": "r²SCAN", "program": "dft", "energy_above_hull_meV_per_atom": 30, "magnetic_order": "none"}, "notes_on_the_results": {"notes": ["By Löwdin's projections, Re's d orbitals hold 5.13 electrons, and dxy + dx²−y² − (dxz + dyz)/2 − dz² is −0.20, with z along the axis of Vzz. These counts move charge from anions to cations, so they compare only between sites with like neighbours, and to about 0.03 electron. A positive imbalance makes Vzz more positive, but uneven p orbitals, which aren't counted, often outweigh it.", "At Ba1, Ba2, Mg, N1, N2 and N3, a coarser mesh of k-points may change the gradient by up to a quarter, or by 0.04 × 10²¹ V/m² where it is small.", "Where the asymmetry is near 1, Vzz's sign and axis say little."]}, "run_times": {"this_property": ["r²SCAN single point with electric field gradients, 2 runs (16 atoms, 800 eV cutoff): 48 s (336 k-points) and 2.2 min (720 k-points) on 16 vCPUs (Intel Xeon).", "r²SCAN single point (16 atoms, 336 k-points): 30 s on 16 vCPUs (Intel Xeon).", "Together these used 55 vCPU-minutes."]}}